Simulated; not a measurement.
{"formula": "Na4Cr3NpS8", "space_group": "R-3m", "property": "Mössbauer parameters", "of": {"nucleus": "237Np"}, "method": {"name": "r²SCAN", "program": "dft", "known_error": "In our tests its isomer shifts missed 6 measured ones by 6 mm/s on average, of a range of 92."}, "notes": ["The parameters are for atoms at rest. They are calculated with harder PAW data than usual. Velocities are for the γ ray of 59.54 keV. The coupling is eQVzz, for the ground level's tabulated quadrupole moment Q of +3886 mb (Stone, IAEA, INDC(NDS)-0833, 2021).", "The isomer shift is against NpAl₂, from the density at the nucleus by a straight line that is fitted to the measured shifts of 6 sites. So few sites, of which only one is in a metal, make the known error itself unsure. The one of Np(VI) was missed by 16 mm/s when it was left out of the fit. We haven't compared this nucleus's calculated couplings with measured ones.", "Spin–orbit coupling is left out, which can move the gradients at and beside Np. In our tests it moved some heavy elements' by next to nothing, and Bi's in Bi₂Se₃ by over half.", "The gradients are those of the magnetic state, whose order, uneven filling of the orbitals or slight distortion can give a site a gradient or an asymmetry that the structure's symmetry forbids.", "The remaining notes are on the crystal's structure and ground state.", "A partly filled 5f shell has several states in r²SCAN, and a calculation can end in one that is up to 0.1 eV per atom above the lowest, with another gap and another ranking of the magnetic orders.", "The ground state's moments on neptunium are the spins alone, without the orbital moments that spin–orbit coupling brings. The real moments on neptunium, and their order, may be quite different, or they may vanish.", "r²SCAN puts the filled 5f levels of neptunium too high and the empty ones too low, so the real gap may be much wider than r²SCAN's.", "r²SCAN can choose the wrong magnetic order, or give one to a crystal that really has none."], "caution": "The crystal's structure or ground state is in some doubt; see the notes after the results.", "structure": {"cell": {"a": 7.374, "c": 19.755}, "sites": [["Na", "3a", 0, 0, 0], ["Na", "9e", 0.5, 0, 0], ["Cr", "9d", 0.5, 0, 0.5], ["Np", "3b", 0, 0, 0.5], ["S", "6c", 0, 0, 0.2311], ["S", "18h", 0.1546, 0.8454, 0.0945]], "relaxed_in": "r²SCAN", "starting_structure": "a calculated one from the Alexandria database"}, "values": {"sites": {"Np": {"isomer_shift_mm_per_s": 6, "quadrupole_coupling_mm_per_s": null}}}, "ground_state": {"method": "r²SCAN", "program": "dft", "energy_above_hull_meV_per_atom": 55, "magnetic_order": "antiferromagnetic", "kind_of_order_is_decided_in_this_method": false}, "notes_on_the_results": {"notes": ["At Np the calculation gives a quadrupole coupling eQVzz of +13.67 mm/s, from Vzz = +6.99 along c and η = 0, with Vzz in 10²¹ V/m².", "No quadrupole coupling is given as a value, since the f shell may be partly filled, and this calculation can't be relied on for which of its orbitals are filled.", "No hyperfine field is given, since at Np it usually comes mostly from the 5f electrons' orbital moment, which needs spin–orbit coupling.", "The remaining notes are on the crystal's structure and ground state.", "The magnetic order is undecided, since the lowest states are too close to rank with confidence.", "The gap depends on the order: in r²SCAN and on the same k-points, another state, with a net moment of 13.0 μB per formula unit, has no gap.", "The ground state's band edges weren't searched for again with spin–orbit coupling, so its gap with that may be too wide."]}, "run_times": {"this_property": ["r²SCAN single point with electric field gradients (32 atoms, 392 k-points, spin-polarised, 800 eV cutoff): 6.3 min on 16 vCPUs (Intel Xeon)."]}}